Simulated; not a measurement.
{"formula": "BaWF7", "space_group": "P2_1/c", "property": "relaxed structure and formation energy", "method": {"name": "r²SCAN+U (U = 3 eV on W)", "program": "dft", "known_error": "On oxides and halides with a U in our tests, it missed measured formation enthalpies by 0.03 eV per atom and volumes by 1% on average. Its competing phases and elements may have used any of our builds. Put on one zero, their energies agreed within 0.13 meV per atom in nine of ten, but about one magnetic run in fifty ended in another state."}, "notes": ["A learned potential took the relaxation's first steps, and DFT finished it. No distortion of lower symmetry was looked for, except any that an order of spins or orbitals brings, so the crystal may be unstable against one.", "The values with spin–orbit coupling rest on a further run, with no atom moved and the spins started along c. All the others leave it out.", "The hull is built from a list of measured and predicted phases of these elements, in the same method. Most of those were relaxed by a learned potential and then loosely by DFT, which in a few left the potential's cell as it was.", "The energies of the metals with a U, and of O₂, F₂ and Cl₂, each have a shift that is fitted to measured formation enthalpies.", "In our tests on fluorides of Cr and Co, the method favoured the metal's higher valence by about 0.2 eV per metal atom, which bears on the energy above the hull.", "A label such as F1 counts that element's sites, in the structure's order.", "The formation energy is relative to bcc Ba, W's fitted energy and F₂'s fitted energy.", "The relaxed crystal is itself among the listed phases, one from the Materials Project.", "The formation energy isn't corrected for spin–orbit coupling.", "The gap in r²SCAN+U may be too narrow, but a U on Mo or W can also open a gap in a crystal that is really a metal.", "The magnetic orders were compared without spin–orbit coupling, which is strong on W, and can change which is lowest.", "r²SCAN+U can choose the wrong magnetic order, or give one to a crystal that really has none.", "A U can give moments to a compound with one d electron that really has none, as it does the metal SrVO₃, and VO₂, whose ions really pair."], "caution": "Some of these results are doubtful; see the notes after them.", "structure": {"cell": {"a": 5.453, "b": 9.917, "c": 10.248, "beta": 92.09}, "sites": [["Ba", "4e", 0.1938, 0.1718, 0.0079], ["W", "4e", 0.3316, 0.6034, 0.1854], ["F", "4e", 0.0535, 0.6953, 0.2434], ["F", "4e", 0.1084, 0.539, 0.6196], ["F", "4e", 0.179, 0.0566, 0.6248], ["F", "4e", 0.2686, 0.6976, 0.0225], ["F", "4e", 0.3802, 0.0328, 0.378], ["F", "4e", 0.3881, 0.541, 0.3627], ["F", "4e", 0.4679, 0.2447, 0.7612]], "relaxed_in": "r²SCAN+U (U = 3 eV on W)", "before_relaxation": {"source": "a calculated one from the Materials Project", "space_group": "P2_1/c", "cell": {"a": 5.422, "b": 9.903, "c": 10.233, "beta": 91.41}, "sites": [["Ba", "4e", 0.2018, 0.1729, 0.0075], ["W", "4e", 0.3241, 0.6052, 0.1848], ["F", "4e", 0.0396, 0.6956, 0.2429], ["F", "4e", 0.1099, 0.5413, 0.6204], ["F", "4e", 0.1789, 0.0584, 0.6263], ["F", "4e", 0.2589, 0.6955, 0.0194], ["F", "4e", 0.38, 0.0373, 0.379], ["F", "4e", 0.3857, 0.5443, 0.3627], ["F", "4e", 0.4809, 0.2394, 0.7636]]}}, "values": {"formation_energy_eV_per_atom": -3.234, "energy_above_hull_meV_per_atom": 89, "band_gap_eV": 2.19, "gap_is_direct": true, "least_direct_gap_eV": 2.19, "density_g_per_cm3": 5.45, "volume_Å3_per_atom": 15.38, "magnetic_order": "ferromagnetic", "kind_of_order_is_decided_in_this_method": false, "net_moment_μB_per_formula_unit": 1.0, "band_gap_with_spin_orbit_eV": 2.15, "dimensions_of_bonding": 3, "is_polar": false, "nearest_neighbours_Å": {"W–F": 1.86, "Ba–F": 2.44}, "neighbours": {"Ba": "11 F (2 at 2.44 to 2.45 and 9 at 2.81 to 3.23 Å, the nearest two 70° apart) [1 more F at 3.39 Å]", "W": "6 F at 1.86 to 1.93 Å [WF₆ octahedron, angles 85 to 99°]", "F1, F6 and F7": "1 W at 1.88 to 1.93 Å and 2 Ba at 2.81 to 3.15 Å", "F2": "2 Ba at 2.44 and 2.45 Å (110° apart)", "F3": "1 W at 1.89 Å and 1 Ba at 2.95 Å", "F4": "1 W at 1.93 Å and 2 Ba at 2.84 and 3.23 Å", "F5": "1 W at 1.86 Å"}, "shortest_distances_of_other_pairs_Å": {"Ba–W": 4.0}, "lowest_mixture_of_other_formulas": [{"formula": "BaWF6", "space_group": "C2/m", "share_of_atoms": 0.444, "formation_energy_eV_per_atom": -3.339, "structure_is_by_analogy": true}, {"formula": "WF6", "space_group": "Pnma", "share_of_atoms": 0.389, "formation_energy_eV_per_atom": -2.807, "structure_is_from": "the Materials Project"}, {"formula": "BaF2", "space_group": "Fm-3m", "share_of_atoms": 0.167, "formation_energy_eV_per_atom": -4.197, "structure_is_from": "the Materials Project"}], "energy_above_that_mixture_meV_per_atom": 41}, "notes_on_the_results": {"notes": ["The lowest orders that were compared lie within 1 meV per magnetic atom of each other, so in this method the crystal would order only below about 10 K, if at all, unless other pairs of spins couple more strongly.", "Through its 11 F, Ba shares edges with 4 Ba and 3 W, and corners with 2 Ba and 3 W. Through its 6 F, W shares edges with 3 Ba, and corners with 3 Ba.", "The crystal lies 89 meV per atom above another structure of this formula, one built by analogy with a form of SrTaF₇, in space group P2_1/m. That structure has a formation energy of −3.323 eV per atom and 14.4 Å³ per atom, and is listed with 18 atoms in its primitive cell. On its own mesh of k-points, that structure's gap is 1.9 eV in r²SCAN+U (a full calculation may find another magnetic order, and a gap that differs by about 1 eV).", "The magnetic order is undecided, since the lowest states are too close to rank with confidence.", "Occupations of the d shells' natural orbitals, out of 1 for each spin, with U = 3 eV on W: W, majority 0.98, 0.32, 0.31, 0.25 × 2 and minority 0.31, 0.30, 0.23 × 2, 0.19.", "The electrons with a U may settle in several states, and this is the lowest that a search found in this cell.", "The band gap is direct, at the zone-boundary point k = (0.5, 0, 0). Both edges of the gap belong to the majority spin. The conduction bands are as low at Γ, to within 0.01 eV. Here k is in the reciprocal axes of the conventional cell."]}, "run_times": {"relaxation_and_ground_state": ["The learned potential PET-MAD, first guess at the structure, which DFT may not use (36 atoms): 16 s on 4 vCPUs (AMD EPYC).", "r²SCAN+U single point, 5 runs (36 atoms, spin-polarised): from 18 s (12 k-points, light settings) to 2.1 min (72 k-points) on 4 vCPUs, summing to 4.3 min.", "r²SCAN+U single point (36 atoms, 72 k-points, spin-polarised): 4 s on one H100 GPU.", "r²SCAN+U search for the lowest filling of the orbitals, 2 runs (36 atoms, 4 k-points, spin-polarised, light settings): 17 s to 4.1 min each on 4 vCPUs (AMD EPYC 9R45).", "r²SCAN+U relaxation (36 atoms, 20 k-points, spin-polarised, 9 steps): 6 s on one H100 GPU.", "r²SCAN+U single point (36 atoms, 20 k-points, light settings): 20 s on 4 vCPUs (AMD EPYC).", "r²SCAN+U single point, 17 runs (spin-polarised): from 13 s (36 atoms, 20 k-points, light settings) to 1.9 min (36 atoms, 72 k-points) on 16 vCPUs (AMD EPYC), summing to 7.5 min.", "r²SCAN+U single point with band energies (36 atoms, 72 k-points, bands at 68 k-points, spin-polarised): 85 s on 16 vCPUs (AMD EPYC).", "r²SCAN+U single point with band energies, 2 runs (36 atoms, spin-polarised): 1.8 min (12 k-points, bands at 15 k-points) and 1.8 min (72 k-points, bands at 22 k-points) on 4 vCPUs (Intel Xeon).", "r²SCAN+U+SOC single point with band energies (36 atoms, 12 k-points, bands at 15 k-points): 5.9 min on 16 vCPUs (AMD EPYC).", "Together these used 4.8 vCPU-hours and 10 s of an H100."]}}